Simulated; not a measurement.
{"formula": "C4H10O3S", "space_group": "P2_1/c", "property": "relaxed structure and formation energy", "method": {"name": "r²SCAN+rVV10", "program": "dft", "known_error": "On molecular and organic crystals with hydrogen in our tests, none with a Hubbard U, it put 14 formation energies 0.1 eV per atom below their measured enthalpies, and made volumes 5% too small, on average. Its competing phases and elements may have used any of our builds. Put on one zero, their energies agreed within 0.13 meV per atom in nine of ten, but about one magnetic run in fifty ended in another state."}, "notes": ["The hull is built from a list of measured and predicted phases of these elements, in the same method. Most of those were relaxed by a learned potential and then loosely by DFT, which in a few left the potential's cell as it was.", "The formation energy leaves out zero-point energy, which matters with so much hydrogen.", "The cohesive energy is relative to free atoms, and not to free molecules.", "An organic compound can lie far above the hull and still keep, since its bonds change only over high barriers.", "The groups are judged by their atoms' distances, and leave out bonds to metals.", "A label such as C1 counts that element's sites, in the structure's order.", "The formation energy is relative to graphite, H₂ molecules, O₂ molecules and orthorhombic S₈.", "Our list of phases has no other structure of this formula, so none was compared.", "In a crystal of molecules, the gap in r²SCAN+rVV10 was typically 35 to 45% narrower than by G₀W₀ in our tests."], "values": {"formation_energy_eV_per_atom": -0.426, "energy_above_hull_meV_per_atom": 179, "cohesive_energy_eV_per_atom": 4.08, "band_gap_eV": 4.89, "gap_is_direct": false, "least_direct_gap_eV": 5.02, "density_g_per_cm3": 1.52, "volume_Å3_per_atom": 8.41, "magnetic_order": "none", "covalent_groups_of_non_metals_per_formula_unit": {"C4H10O3S": 1}, "dimensions_of_bonding": 0, "is_polar": false, "nearest_neighbours_Å": {"H–O": 0.98, "C–H": 1.09, "O–S": 1.53}, "neighbours": {"C1 and C4": "2 H at 1.10 Å (107 to 108° apart), 1 O at 1.42 Å and 1 C at 1.51 Å (O–C–C 108 to 109°)", "C2 and C3": "2 H at 1.09 Å (110 to 111° apart), 1 C at 1.51 Å and 1 S at 1.80 Å (C–C–S 110 to 112°)", "H1, H2, H4, H5, H6, H8, H9 and H10": "1 C at 1.09 to 1.10 Å", "H3 and H7": "1 O at 0.98 Å, facing 1 O at 1.70 to 1.71 Å (O–H···O 176 to 178°)", "O1 and O3": "1 H at 0.98 Å and 1 C at 1.42 Å", "O2": "1 S at 1.53 Å", "S": "1 O at 1.53 Å and 2 C at 1.80 Å"}, "lowest_mixture_of_other_formulas": [{"formula": "H2O", "space_group": "R-3", "share_of_atoms": 0.5, "formation_energy_eV_per_atom": -1.067, "structure_is_from": "the Materials Project"}, {"formula": "CH4", "space_group": "I-43m", "share_of_atoms": 0.278, "formation_energy_eV_per_atom": -0.258, "structure_is_from": "the Materials Project"}, {"formula": "C", "share_of_atoms": 0.167}, {"formula": "S", "share_of_atoms": 0.056}], "energy_above_that_mixture_meV_per_atom": 179}, "measured": ["Measured at 150 K: a = 11.081 Å, b = 4.787 Å, c = 14.442 Å and β = 124.16° (Barnes et al., Dalton transactions, 2011; COD 7014631). The relaxed volume is 4.5% smaller. In the measured cell, the relaxed fractional coordinates put every atom but H within 0.07 Å of its measured place, and every H within 0.22 Å. A measured place of H is often rough, above all where it was found with X-rays, which hardly see H and put it too near the atom that it is bonded to.", "Measured: volume 8.80 Å³/atom (150 K, diffraction)."], "structure": {"cell": {"a": 10.969, "b": 4.669, "c": 14.166, "beta": 123.43}, "sites": [["C", "4e", 0.0124, 0.22, 0.1353], ["C", "4e", 0.1407, 0.6945, 0.9019], ["C", "4e", 0.4285, 0.6704, 0.0608], ["C", "4e", 0.4346, 0.246, 0.8279], ["H", "4e", 0.0387, 0.1946, 0.5764], ["H", "4e", 0.0881, 0.1821, 0.7184], ["H", "4e", 0.1005, 0.6409, 0.6311], ["H", "4e", 0.1544, 0.4624, 0.9119], ["H", "4e", 0.1674, 0.7288, 0.3424], ["H", "4e", 0.3451, 0.1153, 0.3139], ["H", "4e", 0.3441, 0.6182, 0.2548], ["H", "4e", 0.4061, 0.0585, 0.5588], ["H", "4e", 0.4366, 0.7296, -0.0102], ["H", "4e", 0.448, 0.2156, 0.2576], ["O", "4e", 0.0218, 0.5829, 0.6404], ["O", "4e", 0.2381, 0.7348, 0.1192], ["O", "4e", 0.4036, 0.5462, 0.3327], ["S", "4e", 0.2706, 0.6393, 0.5359]], "relaxed_in": "r²SCAN+rVV10", "before_relaxation": {"source": "a measured one from the Crystallography Open Database", "space_group": "P2_1/c", "cell": {"a": 11.081, "b": 4.787, "c": 14.442, "beta": 124.16}, "sites": [["C", "4e", 0.0142, 0.2226, 0.1333], ["C", "4e", 0.1388, 0.6946, 0.9047], ["C", "4e", 0.4275, 0.6794, 0.0611], ["C", "4e", 0.4355, 0.2371, 0.8285], ["H", "4e", 0.0367, 0.2076, 0.5821], ["H", "4e", 0.083, 0.1879, 0.7073], ["H", "4e", 0.0842, 0.6139, 0.6288], ["H", "4e", 0.1521, 0.5027, 0.9176], ["H", "4e", 0.1648, 0.7372, 0.3557], ["H", "4e", 0.3532, 0.1474, 0.3173], ["H", "4e", 0.3575, 0.6087, 0.2692], ["H", "4e", 0.4085, 0.0178, 0.5599], ["H", "4e", 0.4336, 0.7329, 0.0008], ["H", "4e", 0.4457, 0.2348, 0.2682], ["O", "4e", 0.0255, 0.573, 0.6428], ["O", "4e", 0.2415, 0.7457, 0.1197], ["O", "4e", 0.4069, 0.5499, 0.3334], ["S", "4e", 0.2699, 0.6375, 0.5357]]}}, "notes_on_the_results": {"notes": ["DFT reaches this structure both by itself and after a learned potential has taken the relaxation's first steps. No distortion of lower symmetry was looked for, except any that an order of spins or orbitals brings, so the crystal may be unstable against one.", "The strongest bonds, judged by their lengths, form separate C₄H₁₀O₃S groups, and the shortest contact between those is H–O at 1.70 Å. Between atoms other than H it is O–O at 2.68 Å.", "No moments survive from a start with parallel spins.", "The band gap is indirect, from the zone-boundary point k = (0, 0.5, 0) to the zone-boundary point k = (0.5, 0, 0). The least direct gap lies at the zone-boundary point k = (0.5, 0, 0). Here k is in the reciprocal axes of the conventional cell."]}, "run_times": {"relaxation_and_ground_state": ["The learned potential PET-MAD, first guess at the structure, which DFT may not use (72 atoms): 30 s on 4 vCPUs (AMD EPYC).", "r²SCAN+rVV10 single point, 2 runs (72 atoms, 16 k-points, spin-polarised): 21 to 27 s each on 16 vCPUs (Intel Xeon).", "r²SCAN+rVV10 relaxation, 4 runs (72 atoms): from 14 s (12 k-points, 11 steps) to 54 s (16 k-points, 13 steps) on 16 vCPUs, summing to 1.9 min.", "r²SCAN+rVV10 single point with band energies, 3 runs (72 atoms, 16 k-points): from 9 s (bands at 30 k-points) to 28 s (bands at 68 k-points) on 16 vCPUs, summing to 50 s.", "Together these used 59 vCPU-minutes."]}}